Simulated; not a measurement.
{"material": "amorphous SiO₂/largely crystalline HfO₂ with an oxide layer of 75% Zr and 25% Al", "family": "dipole layers between amorphous silica and largely crystalline hafnia", "design": {"dopant": "Zr", "codopant": "Al", "share": 25}, "added_cations_1e14_per_cm2": {"Al": 1.81, "Zr": 5.44}, "method": "Learned potentials made this structure. NEP89 quenched the two films, and PET-MAD relaxed them, and then, with every mass set to 25 u, melted the middle of the stack at 5000 K, held it at 3200 K for 4.5 ps, cooled it to 1400 K in 9 ps and then to 100 K, and relaxed it. r²SCAN at 500 eV (PAW, Γ point, dipole correction) then relaxed it for up to 12 steps, towards 0.12 eV/Å. Atoms tagged 0 stayed where the potentials put them, and those tagged 2 moved as one body. The undoped stacks' and crystalline oxides' values were calculated beforehand in the DFT code, with the same PAW files. A threshold shift is the vacuum step of a blank, which is the same stack with a layer of HfO₂, less this stack's.", "check_against_measurements": "This method missed its check: for six elements, differences between mean shifts were 0.32 V off, where 0.25 was allowed and predicting no change gives 0.44. That supports a large change's direction, and not its size. The other quantities are unchecked. Measured with Al alone, in other stacks: +40 mV for each 10¹⁴/cm² (Suarez-Segovia et al., IEEE Electron Device Letters), and +0.12 V for 0.56 nm of its oxide (Zheng et al., IEEE Transactions on Electron Devices, 2022). No measured shift was compared for Zr.", "limits": "There is no silicon channel, gate metal or fixed charge, and the layer was put at the interface by hand. The potentials have no explicit long-range electrostatics. PET-MAD's energies favour large dipoles more than r²SCAN's do, so it probably exaggerates differences between layers. The slab's free faces can set its gap. The melt's height is fixed by an assumed volume for each oxide, which the added thickness mostly repeats.", "note": "This is one small glass. Its step scatters from glass to glass by 0.6 to 1.2 V, depending on the layer, so only the mean of many is a prediction. A state's shares are as the DFT code divides it among the atoms, and another division would give other shares.", "zero_of_the_shifts": "The blank only adds HfO₂ to HfO₂, which should shift nothing, yet its vacuum step lies 0.26 ± 0.05 V from that of the stack with no layer, for an unknown cause. So the zero of these shifts is unsure by about that much, and those from the blank were mostly more negative than the measured ones. This layer's mean shift is negative from the blank and positive from the stack with no layer, so the calculation doesn't show which way it moves a threshold.", "threshold_shift_of_all_cells_V": {"mean": -0.049, "standard_error": 0.066, "cells": 128, "mean_from_the_stack_with_no_layer": 0.216}, "r2SCAN": {"vacuum_step_hafnia_less_silica_eV": -1.54, "slab_gap_eV": 4.023, "highest_filled_state_shares": {"O": 0.96, "Si": 0.01, "Hf": 0.02, "Zr": 0.01, "Al": 0.0}, "lowest_empty_state_shares": {"O": 0.36, "Si": 0.0, "Hf": 0.15, "Zr": 0.49, "Al": 0.0}, "threshold_shift_V": -0.156, "largest_force_left_eV_per_angstrom": 0.052, "dopants": {"Al": {"effective_coordination_number": 3.93, "oxygen_bond_angstrom": 1.771, "share_of_its_oxygens_on_Si": 0.25, "share_of_its_oxygens_on_Hf": 0.5}, "Zr": {"effective_coordination_number": 5.29, "oxygen_bond_angstrom": 2.08, "share_of_its_oxygens_on_Si": 0.16, "share_of_its_oxygens_on_Hf": 0.64}}, "Si_O_Si_bridges": 44, "oxygens_on_one_Si": 8, "O_O_bonds": 0}, "structure_from_the_learned_potentials": {"cell_angstrom": [10.5, 10.5, 29.0], "elements": "O O O O O Si Si O O O O O O O Si O O Si O O O Si Si Si Si O O Si O O O Si O Si O O O O O O O Si O O O Si O Si O O Si Si O O Si O Si O O Si Si O O O Si O Si O O Si O Si O O O O Hf Hf O Hf Hf O O O O O O O O Hf O O Hf Hf O Hf O Hf Hf O O O Hf O Hf Hf O Hf O Hf O O O O Hf O Hf Hf O Hf O Hf O Hf O O O O O O O O O O O O O O O Hf Hf Hf O O O Zr O O O O Zr Zr O O Zr Al O O O O O O Al Zr O Zr O", "tags": "00010000110000011110000101110100111110010010011010111110110100111001111021121221221111122221212221111121122211212212122211121112221211222121211211111111111111111111111", "positions_angstrom": [[8.595, 2.858, 5.209], [7.49, 2.323, 7.519], [4.572, 2.184, 7.803], [9.406, 0.934, 18.149], [8.938, 7.068, 8.46], [7.246, 3.088, 6.11], [4.482, 1.883, 6.214], [7.182, 4.684, 6.392], [7.649, 3.526, 11.844], [3.57, 2.387, 10.186], [0.291, 10.341, 7.873], [3.583, 8.041, 5.757], [9.866, 8.601, 6.167], [5.073, 6.066, 6.321], [10.054, 2.414, 5.811], [4.769, 0.121, 9.392], [10.128, 4.334, 11.6], [4.802, 1.73, 9.362], [6.115, 2.127, 10.272], [5.875, 2.416, 5.53], [7.478, 7.368, 6.358], [3.532, 6.531, 6.361], [8.811, 2.454, 8.441], [4.036, 8.554, 11.954], [6.568, 6.095, 6.895], [8.76, 3.718, 9.406], [2.308, 0.03, 10.264], [2.185, 1.628, 14.339], [2.935, 6.519, 7.881], [3.62, 4.918, 9.743], [10.207, 0.818, 5.473], [3.209, 9.513, 6.344], [2.252, 4.103, 11.763], [9.729, 9.653, 11.703], [8.031, 2.249, 16.184], [2.517, 1.456, 12.729], [9.022, 1.143, 9.378], [2.65, 5.409, 5.547], [6.499, 6.269, 8.516], [4.953, 3.818, 11.876], [4.184, 0.282, 5.969], [2.167, 3.931, 6.088], [1.13, 5.597, 9.836], [8.343, 9.506, 7.986], [10.048, 2.59, 7.421], [7.675, 6.824, 9.528], [0.588, 1.449, 14.52], [9.527, 10.202, 8.883], [8.153, 5.822, 10.684], [0.786, 3.398, 5.385], [3.616, 3.823, 10.943], [2.006, 0.185, 11.861], [9.879, 9.247, 10.149], [3.736, 8.337, 10.355], [1.037, 5.127, 11.424], [2.064, 4.099, 7.722], [3.461, 9.672, 9.47], [9.865, 8.553, 12.91], [1.741, 9.798, 5.749], [8.68, 4.315, 10.897], [8.673, 8.107, 7.191], [3.147, 9.31, 7.947], [1.099, 6.331, 12.48], [4.155, 10.392, 17.759], [6.877, 8.905, 11.841], [3.262, 2.797, 5.683], [2.335, 5.307, 8.793], [7.112, 8.058, 10.468], [5.393, 9.526, 11.926], [6.215, 2.761, 11.803], [0.378, 0.229, 11.994], [0.245, 10.005, 6.283], [3.905, 2.686, 23.725], [10.436, 5.486, 15.381], [3.023, 0.481, 15.114], [1.463, 2.686, 23.785], [0.925, 1.522, 18.676], [2.612, 4.435, 23.36], [9.112, 7.935, 21.771], [9.944, 1.058, 16.055], [0.024, 6.184, 22.261], [9.153, 9.69, 23.721], [10.228, 5.017, 17.889], [0.431, 2.67, 16.923], [1.644, 8.124, 15.277], [2.618, 5.992, 19.795], [6.872, 6.398, 15.954], [9.152, 2.689, 23.723], [6.711, 2.687, 23.778], [2.611, 0.935, 23.359], [6.392, 0.938, 21.96], [7.838, 6.16, 19.881], [7.858, 4.437, 23.352], [3.776, 4.276, 19.639], [1.463, 9.683, 23.784], [0.026, 2.687, 22.255], [9.115, 0.943, 21.767], [3.879, 3.996, 16.142], [3.969, 0.917, 19.549], [7.635, 7.759, 17.905], [6.399, 10.136, 16.042], [9.994, 9.735, 20.162], [2.612, 7.934, 23.361], [2.147, 0.3, 19.602], [1.181, 6.45, 18.46], [5.274, 6.187, 22.251], [6.388, 4.438, 21.961], [7.859, 7.936, 23.353], [7.482, 9.507, 19.613], [8.374, 0.795, 19.79], [3.864, 0.938, 21.773], [10.42, 6.252, 20.127], [6.712, 6.188, 23.776], [3.905, 9.69, 23.73], [8.966, 8.043, 19.608], [3.863, 7.941, 21.774], [3.78, 7.813, 19.662], [7.861, 0.938, 23.35], [1.14, 0.936, 21.969], [0.027, 9.685, 22.254], [2.749, 2.718, 18.807], [9.083, 4.493, 19.598], [5.429, 2.554, 16.112], [5.274, 2.687, 22.252], [5.074, 4.45, 17.988], [7.774, 4.743, 17.788], [10.451, 2.752, 20.045], [1.138, 4.438, 21.974], [1.465, 6.184, 23.791], [3.908, 6.187, 23.727], [10.089, 7.62, 17.918], [6.713, 9.688, 23.779], [7.067, 8.206, 13.356], [5.096, 7.742, 18.182], [9.11, 4.443, 21.768], [3.861, 4.441, 21.771], [9.153, 6.186, 23.732], [7.843, 2.88, 19.578], [1.14, 7.931, 21.972], [6.722, 1.259, 14.996], [5.274, 9.688, 22.255], [6.378, 6.185, 18.457], [8.567, 0.118, 14.72], [6.39, 7.938, 21.962], [4.346, 8.356, 15.668], [6.1, 9.571, 17.904], [4.965, 2.704, 20.163], [6.478, 1.041, 18.56], [4.448, 5.369, 15.015], [1.008, 0.111, 16.991], [5.35, 7.109, 14.664], [8.805, 6.466, 16.612], [2.577, 3.092, 14.965], [8.119, 10.014, 11.923], [2.748, 9.482, 16.395], [0.693, 4.321, 16.517], [5.09, 6.103, 20.099], [2.237, 5.021, 17.111], [6.231, 1.803, 13.12], [4.42, 7.288, 12.832], [2.728, 9.364, 12.523], [4.826, 9.608, 20.125], [8.513, 8.978, 14.086], [6.777, 2.893, 17.726], [2.366, 8.102, 18.257], [0.477, 7.132, 14.189], [9.202, 7.809, 15.183]]}, "structure_after_r2SCAN": {"cell_angstrom": [10.5, 10.5, 29.0], "elements": "O O O O O Si Si O O O O O O O Si O O Si O O O Si Si Si Si O O Si O O O Si O Si O O O O O O O Si O O O Si O Si O O Si Si O O Si O Si O O Si Si O O O Si O Si O O Si O Si O O O O Hf Hf O Hf Hf O O O O O O O O Hf O O Hf Hf O Hf O Hf Hf O O O Hf O Hf Hf O Hf O Hf O O O O Hf O Hf Hf O Hf O Hf O Hf O O O O O O O O O O O O O O O Hf Hf Hf O O O Zr O O O O Zr Zr O O Zr Al O O O O O O Al Zr O Zr O", "tags": "00010000110000011110000101110100111110010010011010111110110100111001111021121221221111122221212221111121122211212212122211121112221211222121211211111111111111111111111", "positions_angstrom": [[8.595, 2.858, 5.209], [7.49, 2.323, 7.519], [4.572, 2.184, 7.803], [9.392, 0.889, 17.97], [8.938, 7.068, 8.46], [7.246, 3.088, 6.11], [4.482, 1.883, 6.214], [7.182, 4.684, 6.392], [7.622, 3.564, 11.832], [3.565, 2.375, 10.174], [0.291, 10.341, 7.873], [3.583, 8.041, 5.757], [9.866, 8.601, 6.167], [5.073, 6.066, 6.321], [10.054, 2.414, 5.811], [4.782, 0.122, 9.394], [10.106, 4.355, 11.608], [4.8, 1.731, 9.349], [6.122, 2.166, 10.22], [5.875, 2.416, 5.53], [7.478, 7.368, 6.358], [3.532, 6.531, 6.361], [8.811, 2.454, 8.441], [4.006, 8.528, 11.902], [6.568, 6.095, 6.895], [8.75, 3.723, 9.404], [2.294, 0.011, 10.203], [2.172, 1.578, 14.217], [2.935, 6.519, 7.881], [3.608, 4.918, 9.749], [10.207, 0.818, 5.473], [3.209, 9.513, 6.344], [2.219, 4.069, 11.734], [9.685, 9.667, 11.651], [7.974, 2.192, 16.041], [2.529, 1.418, 12.617], [9.023, 1.143, 9.379], [2.65, 5.409, 5.547], [6.499, 6.269, 8.516], [4.934, 3.814, 11.86], [4.184, 0.282, 5.969], [2.167, 3.931, 6.088], [1.103, 5.574, 9.802], [8.343, 9.506, 7.986], [10.048, 2.59, 7.421], [7.67, 6.832, 9.515], [0.576, 1.381, 14.369], [9.527, 10.202, 8.883], [8.152, 5.85, 10.686], [0.786, 3.398, 5.385], [3.596, 3.806, 10.933], [1.975, 0.146, 11.788], [9.87, 9.215, 10.117], [3.738, 8.32, 10.303], [1.026, 5.112, 11.384], [2.064, 4.099, 7.722], [3.476, 9.671, 9.45], [9.816, 8.545, 12.825], [1.741, 9.798, 5.749], [8.668, 4.336, 10.887], [8.673, 8.107, 7.191], [3.147, 9.31, 7.947], [1.142, 6.357, 12.382], [4.15, 10.316, 17.584], [6.836, 8.922, 11.771], [3.262, 2.797, 5.683], [2.335, 5.307, 8.793], [7.072, 8.075, 10.407], [5.346, 9.524, 11.902], [6.204, 2.776, 11.753], [0.35, 0.228, 11.922], [0.245, 10.005, 6.283], [3.862, 2.604, 23.53], [10.394, 5.446, 15.186], [3.02, 0.44, 14.988], [1.42, 2.604, 23.591], [0.92, 1.491, 18.462], [2.57, 4.353, 23.165], [9.07, 7.853, 21.576], [9.904, 1.022, 15.886], [-0.019, 6.102, 22.066], [9.11, 9.608, 23.527], [10.191, 4.963, 17.687], [0.375, 2.646, 16.72], [1.616, 8.058, 15.192], [2.59, 5.919, 19.586], [6.851, 6.322, 15.792], [9.11, 2.607, 23.529], [6.668, 2.605, 23.584], [2.568, 0.853, 23.164], [6.349, 0.855, 21.766], [7.814, 6.082, 19.706], [7.816, 4.354, 23.158], [3.748, 4.214, 19.456], [1.42, 9.601, 23.59], [-0.017, 2.605, 22.061], [9.072, 0.861, 21.573], [3.843, 3.934, 16.005], [3.951, 0.849, 19.354], [7.594, 7.681, 17.729], [6.411, 10.013, 15.866], [9.961, 9.653, 19.969], [2.569, 7.852, 23.167], [2.123, 0.275, 19.41], [1.156, 6.394, 18.261], [5.231, 6.105, 22.056], [6.345, 4.355, 21.767], [7.816, 7.854, 23.159], [7.455, 9.426, 19.428], [8.347, 0.714, 19.593], [3.822, 0.855, 21.579], [10.4, 6.168, 19.936], [6.669, 6.106, 23.582], [3.862, 9.607, 23.536], [8.933, 7.97, 19.422], [3.82, 7.859, 21.58], [3.747, 7.742, 19.476], [7.819, 0.855, 23.156], [1.098, 0.854, 21.775], [-0.016, 9.602, 22.06], [2.752, 2.676, 18.541], [9.061, 4.416, 19.406], [5.376, 2.467, 15.977], [5.232, 2.605, 22.058], [5.043, 4.397, 17.812], [7.737, 4.659, 17.624], [10.438, 2.701, 19.849], [1.096, 4.356, 21.779], [1.422, 6.102, 23.597], [3.865, 6.105, 23.533], [10.049, 7.545, 17.741], [6.67, 9.606, 23.584], [7.041, 8.178, 13.255], [5.055, 7.651, 18.003], [9.067, 4.361, 21.574], [3.818, 4.359, 21.577], [9.11, 6.104, 23.538], [7.823, 2.8, 19.404], [1.097, 7.849, 21.778], [6.668, 1.192, 14.88], [5.231, 9.606, 22.061], [6.353, 6.11, 18.284], [8.543, 0.092, 14.572], [6.347, 7.856, 21.768], [4.319, 8.302, 15.53], [6.083, 9.468, 17.73], [4.936, 2.637, 19.962], [6.461, 0.954, 18.379], [4.436, 5.301, 14.89], [0.981, 0.081, 16.82], [5.33, 7.047, 14.539], [8.774, 6.383, 16.44], [2.543, 3.048, 14.824], [8.076, 10.03, 11.838], [2.722, 9.433, 16.262], [0.662, 4.286, 16.309], [5.057, 6.02, 19.918], [2.193, 4.994, 16.914], [6.212, 1.763, 13.018], [4.399, 7.23, 12.721], [2.672, 9.31, 12.456], [4.797, 9.531, 19.931], [8.462, 8.94, 14.01], [6.728, 2.828, 17.581], [2.324, 8.061, 18.105], [0.444, 7.126, 14.063], [9.175, 7.78, 15.079]]}, "run_times": ["melt and quench of 2 cells with the learned potential PET-MAD, 64 runs (167 atoms): 2,811 to 7,148 s each on 4 vCPUs (AMD EPYC, Intel Xeon).", "r²SCAN relaxation, 128 runs (167 atoms): 130 to 963 s each on 16 vCPUs (AMD EPYC, Intel Xeon).", "HSE06 single point, 4 runs (167 atoms): 444 to 1,041 s each on 16 vCPUs (AMD EPYC, Intel Xeon)."]}